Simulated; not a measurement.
{"formula": "Hf2MnCoIr2Al2", "space_group": "P-4m2", "property": "Bader charges", "method": {"name": "r²SCAN, with Bader's analysis of the density", "program": "our DFT code", "known_error": "In our tests on over 100 crystals, our DFT code's and VASP's mean charges of an element differed by 0.01 e in the median, and by about 0.3 e at most, in perchlorates, where our DFT code's match a calculation with all the electrons."}, "notes": ["Sites are numbered by element in the order of the structure's list, and are given only where an element's atoms differ by 0.05 e or more.", "A Bader charge is not an oxidation state: in a salt it's usually smaller, and in an alloy it also counts how the atoms share the space.", "Our own script averages the atoms' charges, and gives any maximum of the density on a bond between two like atoms of a non-metal or metalloid to those atoms.", "Electrons between the atoms, as in an electride, count as an atom's unless the density has a maximum there.", "The values leave out spin–orbit coupling.", "The remaining notes are on the crystal's structure and ground state.", "r²SCAN puts the magnetic metals Cr, Fe and Co too low in energy beside many of their compounds, so one that has been made can seem unstable, most of all where that element is among its competing phases.", "r²SCAN can give a metal moments that are too large, or that the real one lacks, and can choose the wrong order."], "values": {"mean_charges_e": {"Hf": 1.59, "Mn": 0.07, "Co": -0.55, "Ir": -2.98, "Al": 1.63}, "charges_of_unlike_sites_e": {"Ir1": -2.92, "Ir2": -3.03}, "mean_basin_volumes_Å3": {"Hf": 12.4, "Mn": 13.8, "Co": 14.6, "Ir": 27.2, "Al": 7.4}}, "structure": {"cell": {"a": 4.395, "c": 6.344}, "sites": [["Hf", "2g", 0, 0.5, 0.2568], ["Mn", "1a", 0, 0, 0], ["Co", "1c", 0.5, 0.5, 0.5], ["Ir", "1b", 0.5, 0.5, 0], ["Ir", "1d", 0, 0, 0.5], ["Al", "2g", 0, 0.5, 0.7417]], "relaxed_in": "r²SCAN", "starting_structure": "a calculated one from the Open Quantum Materials Database"}, "ground_state": {"method": "r²SCAN", "program": "our DFT code", "energy_above_hull_meV_per_atom": 34, "magnetic_order": "ferrimagnetic"}, "run_times": {"this_property": ["Our DFT code, r²SCAN single point with Bader charges (8 atoms, 720 k-points, spin-polarised): 2.2 min on 4 vCPUs (AMD EPYC)."]}}